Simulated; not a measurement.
{"film": "organosilicate glass (SiCOH) with CH₂ as a quarter of its bridges", "guest": "Li", "charge": "+1", "method": "Plane-wave PAW DFT in our DFT code, at Γ, in fixed periodic cells with one added atom of the guest. Many starts were proposed by a learned potential, and r²SCAN found every structure here, with a cutoff of 330 eV, coarse grids and a held total spin. Energies are single points at those structures, with a free spin and the program's search for lower electronic states, in r²SCAN, r²SCAN+rVV10 and PBEsol at 570 eV, and in HSE06 and DD-PBE0 at 510 eV. (The cutoffs are smooth, and the program's warnings quote their upper ends, 10% higher.) Another method may prefer another site, spin or path than r²SCAN's. DD-PBE0 is PBE0 with 1/ε∞ of exact exchange, here 0.44. A full shell with a wide gap was tested for a magnetic state only in r²SCAN. There is no spin–orbit coupling, and no thermal or zero-point term. A cell's highest filled and lowest empty Kohn–Sham levels are given where they lie at the guest, shifted for its images, which can put them outside the gap.", "cells": "The film is modelled by 5 periodic cells, with no surface, which were chosen from 12 for a low energy and a wide gap. Each was built from chosen groups, with no dangling bond, by Wooten, Winer and Weaire's bond switching on our own rough springs, at a chosen 1.75 g/cm³, so its chemistry is assumed, and a deposited film has more defects. The learned potential PET-MAD-S 1.6 then relaxed each, with or without a brief anneal, and kept whichever of 50 or more local disturbances lowered it, and r²SCAN+rVV10 relaxed it to zero stress. This record uses 3 of them.", "check_against_measurements": "This film and charge haven't been checked. In the method's main check, which it missed, singly charged ions' barriers in SiO₂ and As₂Se₃ were about a quarter too low. Six looser comparisons were from 56% too low to 31% too high, and four disputed or doubtful measurements were missed by factors of 2 to 9.", "known_errors": "Cells' barriers scatter by a median 21% of their mean. A missed chain leaves a barrier too high, and a missed site too low. Searched twice as hard from another seed, 11 barriers under 2.8 eV moved by a mean of 7% (37% at worst). Higher ones are usually too high: 11 moved by a mean of 12% (39% at worst), mostly downwards. The RPA, at r²SCAN's structures, differed from 113 full shells' barriers by a mean of 4%, and VASP's r²SCAN from 14 barriers by 1%. In cells four times as large, 9 barriers at charge +1 moved by a mean of 1.4%, and 3 other saddles weren't found again. Real films have rarer and deeper traps, and other defects, than a few small cells do.", "film_alone": {"atoms_in_a_cell": {"Si": 32, "C": 16, "O": 48, "H": 32}, "density_g_per_cm3": 1.85, "r²SCAN_permittivity_at_Γ_as_a_median_of_three_cells": {"static": 3.51, "optical": 2.25}, "gap_at_Γ_eV": {"r²SCAN": 5.6, "r²SCAN+rVV10": 5.43, "PBEsol": 5.04, "HSE06": 6.34, "DD-PBE0": 8.67}}, "definitions": "A cell's barrier is the highest top on the lowest chain of hops found that takes the guest from its lowest site to a site at least 10 Å away, and counts from the lowest site. The search, in r²SCAN, pulled the guest from the low sites in many directions, ran elastic bands between some of them, converged the saddles that mattered, and relaxed to both sides of each. The other methods were run only at the first site and r²SCAN's one or two highest tops, so they can miss their own highest. It's that atom's own barrier, with no field and no other defect. The charge is the whole cell's, and the barrier has no correction for its images. The film's strain energy is that of its atoms as they stand, with the guest taken away, over the untouched film. Its lasting change compares the last site with the first, each emptied and relaxed. Two of the film's atoms count as bonded up to 0.33 Å over their covalent radii's sum, unless both are Si, Ge, B or P and they share two or more N, O or C neighbours. A bond is listed as broken or made only if their distance also changes by over 0.5 Å, and a metal's contacts with metals, Si or Ge aren't listed.", "this_charge's_mean_energy_over_the_stablest_at_mid-gap_eV": {"r²SCAN": 0.0, "HSE06": 0.0}, "mean_barrier_eV": {"r²SCAN": 0.67, "r²SCAN+rVV10": 0.66, "PBEsol": 0.65, "HSE06": 0.68, "DD-PBE0": 0.72}, "methods_spread_percent_of_r²SCAN's": 10, "methods_agree_on_the_cells'_order": true, "rates": {"about": "log₁₀ of the rate a second of such a move, from each method's mean barrier, with an assumed prefactor of 10¹³ a second, no field, and the film and the charge unchanged. An error of 0.2 eV is 1.5 powers of ten at 400 °C.", "100 °C": {"r²SCAN": 4.0, "r²SCAN+rVV10": 4.1, "PBEsol": 4.2, "HSE06": 3.8, "DD-PBE0": 3.3, "r²SCAN's_slowest_and_fastest_cells": [3.1, 4.8]}, "400 °C": {"r²SCAN": 8.0, "r²SCAN+rVV10": 8.1, "PBEsol": 8.1, "HSE06": 7.9, "DD-PBE0": 7.6, "r²SCAN's_slowest_and_fastest_cells": [7.5, 8.5]}}, "by_cell": {"cell 1": {"search": "155 pulls and 6 bands met 29 sites and 14 converged saddles, in 4,318 force calls, of which the last 3,601 gained little or nothing.", "barrier_eV": {"r²SCAN": 0.73, "r²SCAN+rVV10": 0.71, "PBEsol": 0.73, "HSE06": 0.78, "DD-PBE0": 0.82, "r²SCAN in VASP 6.6.1": 0.73, "RPA on r²SCAN's orbitals, at Γ only, with a screening cutoff of 400 eV": 0.76}, "r²SCAN": {"lowest_site": {"film's_bonds_changed": "none", "neighbours_Å": "O 1.92, O 2.03, O 2.03, O 2.12", "guest's_Bader_charge_e": 0.91, "cell's_moment_μB": 0, "film's_strain_energy_eV": 0.59, "atoms_within_3.6_Å_of_the_guest_xyz": "O 0.51 1.27 -1.35; O -0.29 0.73 1.87; O 0.77 -1.88 -0.03; O -1.64 -1.26 -0.48; Si -0.64 -2.57 -0.54; H 2.78 0.02 0.71; Si -1.29 -0.34 2.64; Si -2.93 -0.51 0.20; O 0.36 2.93 0.65; Si 0.93 0.67 -2.83; Si 1.09 2.76 -0.79; O 0.41 -0.84 -2.93; O -2.97 0.95 -0.43; Si 0.15 2.31 2.14; Si 2.38 -2.06 -0.44; O -2.64 -0.42 1.78; O -0.52 -1.76 2.68; C 3.22 -0.42 -0.19"}, "highest_top": {"distance_from_the_lowest_site_Å": 9.8, "film's_bonds_changed_since_then": "none", "neighbours_Å": "O 2.10, O 2.13, O 2.32, O 2.52", "guest's_Bader_charge_e": 0.93, "cell's_moment_μB": 0, "film's_strain_energy_eV": 0.54, "atoms_within_3.6_Å_of_the_guest_xyz": "O 0.40 2.04 0.23; O 1.86 -0.98 0.33; O -1.67 1.03 1.25; O 1.00 0.63 2.23; Si 1.44 -0.90 1.93; O 0.09 -1.79 1.99; Si -1.21 2.37 0.37; O -2.01 -1.95 0.39; H 1.77 1.59 -1.57; Si 1.43 2.06 1.55; O -1.78 2.12 -1.13; H -2.03 -0.61 -2.23; Si -1.49 -2.20 1.94; C -3.02 -0.39 -1.81"}, "hops": [{"top_eV": 0.5, "neighbours_at_the_top_Å": "O 1.85, O 1.98, O 2.35", "next_site_eV": 0.13, "neighbours_there_Å": "O 2.02, O 2.05, O 2.08, O 2.13", "guest_moves_Å": 5.1, "film's_largest_move_Å": 0.4, "lesser_sites_passed": 2}, {"top_eV": 0.73, "neighbours_at_the_top_Å": "O 2.10, O 2.13, O 2.32, O 2.52", "next_site_eV": 0.56, "neighbours_there_Å": "H 1.90, O 1.90, O 1.97", "guest_moves_Å": 5.3, "film's_largest_move_Å": 0.7, "lesser_sites_passed": 3}], "film's_bonds_changed_at_the_end": "none", "lasting_change_in_the_film_eV": 0.0}}, "cell 2": {"search": "215 pulls and 9 bands met 42 sites and 19 converged saddles, in 5,660 force calls, of which the last 3,613 gained little or nothing.", "barrier_eV": {"r²SCAN": 0.66, "r²SCAN+rVV10": 0.66, "PBEsol": 0.61, "HSE06": 0.68, "DD-PBE0": 0.72}, "r²SCAN": {"lowest_site": {"film's_bonds_changed": "none", "neighbours_Å": "O 1.90, O 1.93, O 1.98", "guest's_Bader_charge_e": 0.92, "cell's_moment_μB": 0, "film's_strain_energy_eV": 0.43, "atoms_within_3.6_Å_of_the_guest_xyz": "O -1.22 -1.44 0.13; O 1.62 1.04 -0.11; O -0.35 1.48 1.27; H 1.68 -1.97 0.21; Si 1.08 2.20 0.96; Si -0.55 -2.67 1.06; H -2.05 1.91 -1.10; H -0.07 1.92 -2.32; Si -2.86 -1.34 -0.17; C 1.26 -2.83 0.75; Si -1.50 1.62 2.47; Si 3.01 1.24 -1.01; O -1.94 0.12 2.90; O -3.49 -0.16 0.70; O -0.93 -2.30 2.60"}, "highest_top": {"distance_from_the_lowest_site_Å": 10.0, "film's_bonds_changed_since_then": "none", "neighbours_Å": "O 1.95, O 1.97", "guest's_Bader_charge_e": 0.93, "cell's_moment_μB": 0, "film's_strain_energy_eV": 0.5, "atoms_within_3.6_Å_of_the_guest_xyz": "O 1.77 0.78 -0.25; O -0.42 -1.66 -0.97; O -0.59 0.36 -2.46; H -2.63 -0.55 0.12; Si 0.06 -1.14 -2.44; H 0.64 0.80 2.51; H 1.75 -2.11 -0.07; Si 1.91 2.09 0.80; O 1.67 -0.93 -2.27; Si 2.37 0.50 -1.82; Si -1.50 -2.69 -0.24; C 1.27 1.70 2.49; C -2.92 -1.59 0.28; O 1.01 3.26 0.15; Si 0.06 1.77 -2.98; O 0.30 -1.95 2.85; C 2.10 -2.78 0.72; O -0.54 2.92 -2.04"}, "hops": [{"top_eV": 0.57, "neighbours_at_the_top_Å": "O 1.94", "next_site_eV": 0.09, "neighbours_there_Å": "O 1.98, O 2.02, O 2.04", "guest_moves_Å": 5.2, "film's_largest_move_Å": 0.4, "lesser_sites_passed": 1}, {"top_eV": 0.23, "neighbours_at_the_top_Å": "O 2.01, O 2.06", "next_site_eV": 0.08, "neighbours_there_Å": "O 1.96, O 2.00, O 2.12", "guest_moves_Å": 3.0, "film's_largest_move_Å": 0.3, "lesser_sites_passed": 1}, {"top_eV": 0.51, "top_is": "a site with next to no barrier beside it", "neighbours_at_the_top_Å": "O 1.88, O 1.99", "next_site_eV": 0.29, "neighbours_there_Å": "O 1.87, O 1.88", "guest_moves_Å": 4.6, "film's_largest_move_Å": 0.3, "lesser_sites_passed": 2}, {"top_eV": 0.66, "neighbours_at_the_top_Å": "O 1.95, O 1.97", "next_site_eV": 0.49, "neighbours_there_Å": "O 1.94, H 2.06, O 2.06", "guest_moves_Å": 3.8, "film's_largest_move_Å": 0.6, "lesser_sites_passed": 1}], "film's_bonds_changed_at_the_end": "none", "lasting_change_in_the_film_eV": 0.0}}, "cell 3": {"search": "199 pulls and 17 bands met 29 sites and 15 converged saddles, in 6,098 force calls, of which the last 3,534 gained little or nothing.", "barrier_eV": {"r²SCAN": 0.61, "r²SCAN+rVV10": 0.62, "PBEsol": 0.6, "HSE06": 0.59, "DD-PBE0": 0.63}, "r²SCAN": {"lowest_site": {"film's_bonds_changed": "none", "neighbours_Å": "O 2.00, O 2.08, O 2.12, O 2.15", "guest's_Bader_charge_e": 0.92, "cell's_moment_μB": 0, "film's_strain_energy_eV": 0.57, "atoms_within_3.6_Å_of_the_guest_xyz": "O -0.25 1.00 -1.72; O 1.17 -1.55 -0.75; O -1.27 -1.70 -0.11; O 1.03 -0.28 1.86; H -1.16 1.53 1.31; Si 0.03 -2.64 -0.39; C -1.44 1.07 2.27; O 1.74 2.21 -0.68; Si 1.24 1.63 -2.13; Si -0.21 -0.12 2.96; Si 2.69 -1.01 -1.10; Si -1.78 1.09 -2.33; O 3.16 -0.31 0.30; Si 2.67 -0.44 1.83; H -1.81 -1.38 -2.42; O -2.73 1.69 -1.17; C 2.42 0.22 -2.46; Si -2.84 -2.00 0.40; O -3.39 -0.53 0.80; O 0.37 -3.41 0.96"}, "highest_top": {"distance_from_the_lowest_site_Å": 4.2, "film's_bonds_changed_since_then": "none", "neighbours_Å": "O 2.05, O 2.07", "guest's_Bader_charge_e": 0.94, "cell's_moment_μB": 0, "film's_strain_energy_eV": 0.54, "atoms_within_3.6_Å_of_the_guest_xyz": "O -0.21 -1.18 1.67; O -0.36 1.55 -1.32; H -2.08 1.03 1.21; O 1.07 0.80 2.45; O -0.53 -1.25 -2.45; Si -2.03 1.64 -1.17; Si -0.04 -0.21 3.02; H 2.21 0.30 -2.12; O -2.59 0.21 -1.68; C -2.45 1.84 0.59; H 2.21 2.22 0.17; Si -0.20 -2.83 1.53; Si 0.59 2.00 -2.65; O -1.16 -3.20 0.30; C 1.60 0.51 -3.02; Si -2.17 -1.13 -2.50"}, "hops": [{"top_eV": 0.56, "neighbours_at_the_top_Å": "O 1.83, O 1.94, O 2.02, H 2.04", "next_site_eV": 0.31, "neighbours_there_Å": "O 1.96, O 1.98, O 2.01", "guest_moves_Å": 3.0, "film's_largest_move_Å": 0.5}, {"top_eV": 0.61, "neighbours_at_the_top_Å": "O 2.05, O 2.07", "next_site_eV": 0.03, "neighbours_there_Å": "O 2.14, O 2.15, O 2.18, O 2.40", "guest_moves_Å": 4.9, "film's_largest_move_Å": 0.7, "lesser_sites_passed": 2}, {"top_eV": 0.47, "neighbours_at_the_top_Å": "O 2.03, O 2.12", "next_site_eV": 0.19, "neighbours_there_Å": "O 2.06, O 2.15, O 2.27, O 2.33", "guest_moves_Å": 5.2, "film's_largest_move_Å": 0.2, "lesser_sites_passed": 1}], "film's_bonds_changed_at_the_end": "none", "lasting_change_in_the_film_eV": 0.0}}}, "run_times": ["further relaxations at one charge, in r²SCAN at the searches' cutoff, in our DFT code, 3 runs (129 atoms): 694 to 1,076 s each on 8 vCPUs (AMD EPYC).", "a stretch of the search for hops, in r²SCAN at the searches' cutoff, in our DFT code, 8 runs (129 atoms): 3,624 to 7,448 s each on 8 vCPUs (AMD EPYC, Intel Xeon).", "single points in r²SCAN, with the search for lower states, in our DFT code, 7 runs (128 to 129 atoms): 112 to 338 s each on 8 vCPUs (AMD EPYC, Intel Xeon).", "single points in r²SCAN, then r²SCAN+rVV10, then PBEsol, with the search for lower states, in our DFT code, 8 runs (129 atoms): 67 to 170 s each on 8 vCPUs (AMD EPYC, Intel Xeon).", "single points in HSE06, then DD-PBE0, with the search for lower states, in our DFT code, 8 runs (129 atoms): 14 to 26 s each on one H200.", "relaxations of the film with the guest taken out, in r²SCAN at the searches' cutoff, in our DFT code, 3 runs (128 atoms): 162 to 232 s each on 4 vCPUs (AMD EPYC).", "single point with r²SCAN, then the RPA, in our DFT code, 2 runs (129 atoms): 52 s each on one H200."]}